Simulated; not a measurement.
{"formula": "HgAu2Se2", "space_group": "C2/m", "property": "spin–orbit splittings at the band edges", "method": {"name": "r²SCAN with spin–orbit coupling", "program": "dft", "known_error": "In our tests on 11 semiconductors with no atom heavier than tellurium, r²SCAN's split-off energies were typically 5% under the measured ones (in Carrier and Wei, arXiv:cond-mat/0403409), while its gaps are usually too narrow, and its spin splittings have had only one test against measurement (Sakano et al., arXiv:1205.3005)."}, "notes": ["The bands, and so the gap, were made self-consistent with spin–orbit coupling, with no atom moved.", "The crystal has an inversion, which with time reversal keeps every level twofold, so no band's spins are split.", "Coordinates of k are in the reciprocal axes of the conventional cell.", "The remaining notes are on the crystal's structure and ground state.", "The gap in r²SCAN+rVV10 is typically 20 to 30% too narrow, by our tests."], "values": {"r²SCAN_gap_without_the_coupling_eV": 1.53, "r²SCAN_gap_with_the_coupling_eV": 1.5, "valence_top_at": "zone-boundary point k = (1, 0, 0)", "conduction_bottom_at": "zone-boundary point k = (0, 0, 0.5)", "valence_spin_splitting_meV": 0, "valence_spin_splitting_coefficient_α_eV_Å": 0, "conduction_spin_splitting_meV": 0, "conduction_spin_splitting_coefficient_α_eV_Å": 0}, "structure": {"cell": {"a": 7.832, "b": 7.236, "c": 4.694, "beta": 103.47}, "sites": [["Hg", "2a", 0, 0, 0], ["Au", "4f", 0.25, 0.25, 0.5], ["Se", "4i", 0.2888, 0, 0.8532]], "relaxed_in": "r²SCAN+rVV10", "starting_structure": "a calculated one from the Open Quantum Materials Database"}, "ground_state": {"method": "r²SCAN+rVV10", "program": "dft", "energy_above_hull_meV_per_atom": 37, "magnetic_order": "none"}, "notes_on_the_results": {"notes": ["Without the coupling, neither edge is a threefold level that lies clear of the other bands, so no split-off energy is given."]}, "run_times": {"this_property": ["r²SCAN single point, 2 runs (5 atoms): 9 s (75 k-points) and 18 s (320 k-points) on 4 vCPUs (Intel Xeon).", "r²SCAN single point with band energies, 2 runs (5 atoms, 75 k-points): 11 s (bands at 20 k-points) and 13 s (bands at 114 k-points) on 4 vCPUs (Intel Xeon).", "r²SCAN+SOC single point with band energies (5 atoms, 75 k-points, with a search for the band edges over many further k-points): 14 s on 16 vCPUs (Intel Xeon).", "Together these used 7.1 vCPU-minutes."]}}